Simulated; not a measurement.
{"formula": "C5H9NO", "space_group": "P2_1/c", "property": "spin–orbit splittings at the band edges", "method": {"name": "r²SCAN with spin–orbit coupling", "program": "dft", "known_error": "In our tests on 11 semiconductors with no atom heavier than tellurium, r²SCAN's split-off energies were typically 5% under the measured ones (in Carrier and Wei, arXiv:cond-mat/0403409), while its gaps are usually too narrow, and its spin splittings have had only one test against measurement (Sakano et al., arXiv:1205.3005)."}, "notes": ["The bands, and so the gap, were made self-consistent with spin–orbit coupling, with no atom moved.", "The crystal has an inversion, which with time reversal keeps every level twofold, so no band's spins are split.", "Coordinates of k are in the reciprocal axes of the conventional cell.", "The remaining notes are on the crystal's structure and ground state.", "In a crystal of molecules, the gap in r²SCAN+rVV10 was typically 35 to 45% narrower than by G₀W₀ in our tests."], "structure": {"cell": {"a": 6.152, "b": 11.914, "c": 7.102, "beta": 111.25}, "sites": [["C", "4e", 0.0054, 0.2132, 0.1316], ["C", "4e", 0.0452, 0.6624, 0.8729], ["C", "4e", 0.1788, 0.1047, 0.631], ["C", "4e", 0.3424, 0.0904, 0.1769], ["C", "4e", 0.3663, 0.1971, 0.6929], ["H", "4e", 0.0924, 0.6414, 0.7427], ["H", "4e", 0.1544, 0.0741, 0.4801], ["H", "4e", 0.1952, 0.6432, 1.0091], ["H", "4e", 0.2247, 0.0334, 0.7339], ["H", "4e", 0.2139, 0.0284, 0.0922], ["H", "4e", 0.4186, 0.0633, 0.3352], ["H", "4e", 0.4841, 0.1905, 0.8509], ["H", "4e", 0.4829, 0.0953, 0.1178], ["H", "4e", 0.4758, 0.1969, 0.6013], ["O", "4e", 0.1356, 0.6365, 0.3875], ["N", "4e", 0.2327, 0.1991, 0.159]], "relaxed_in": "r²SCAN+rVV10", "starting_structure": "a measured one from the Crystallography Open Database"}, "values": {"r²SCAN_gap_without_the_coupling_eV": 4.98, "r²SCAN_gap_with_the_coupling_eV": 4.98, "valence_top_at": "Γ", "conduction_bottom_at": "zone-boundary point k = (0.5, 0, 0)", "valence_spin_splitting_meV": 0, "valence_spin_splitting_coefficient_α_eV_Å": 0, "conduction_spin_splitting_meV": 0, "conduction_spin_splitting_coefficient_α_eV_Å": 0}, "ground_state": {"method": "r²SCAN+rVV10", "program": "dft", "energy_above_hull_meV_per_atom": 107, "magnetic_order": "none"}, "notes_on_the_results": {"notes": ["Without the coupling, neither edge is a threefold level that lies clear of the other bands, so no split-off energy is given.", "The remaining notes are on the crystal's structure and ground state.", "Its volume ends 8% smaller than in the measured structure from which it began. The calculation leaves out thermal and zero-point expansion."]}, "run_times": {"this_property": ["r²SCAN single point, 2 runs (64 atoms): 7 s (24 k-points) and 23 s (90 k-points) on 16 vCPUs (Intel Xeon).", "r²SCAN single point with band energies, 2 runs (64 atoms, 24 k-points): 7 s (bands at 21 k-points) and 25 s (bands at 81 k-points) on 16 vCPUs.", "r²SCAN+SOC single point with band energies (64 atoms, 24 k-points, with a search for the band edges over many further k-points): 24 s on 16 vCPUs (Intel Xeon).", "Together these used 23 vCPU-minutes."]}}